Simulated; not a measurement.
{"formula": "Ba3SrIr2O9", "space_group": "C2/c", "property": "vacancy", "of": {"defect": "Ir vacancy", "charge": 0}, "method": {"name": "r²SCAN supercell, relaxed in a fixed cell", "program": "dft", "known_error": "In 25 pure metals the vacancy's energy was 0.3 eV from the measured one on average and up to 1.1 eV off, and five vacancies other than O's in compounds with a gap were 0.2 to 1.1 eV too low; no alloy or metallic compound was checked, and of magnetic compounds only two oxides, whose O vacancies were 0.3 and 0.9 eV too high."}, "notes": ["It is in an antiferromagnetic supercell of 120 atoms that repeats every 12.0 Å.", "In the compound the chemical potential of Ir is at most its element's, and wherever it is lower, the vacancy costs less by as much.", "This functional tends to spread electrons and holes that may really be localised, with a distortion and a deep level, and no starting structure was made to localise a single one.", "Only the neutral defect was calculated, though in a crystal with a gap a charged one may cost less.", "The values leave out spin–orbit coupling.", "The remaining notes are on the crystal's structure and ground state.", "The magnetic orders were compared without spin–orbit coupling, which is strong on Ir, and can change which is lowest.", "r²SCAN can choose the wrong magnetic order, or give one to a crystal that really has none."], "caution": "The crystal's structure or ground state is in some doubt; see the notes after the results.", "structure": {"cell": {"a": 6.029, "b": 10.322, "c": 14.891, "beta": 92.95}, "sites": [["Ba", "4e", 0, 0.0098, 0.25], ["Ba", "8f", 0.0076, 0.3331, 0.5899], ["Sr", "4a", 0, 0, 0], ["Ir", "8f", 0.0229, 0.336, 0.1663], ["O", "4e", 0, 0.4912, 0.25], ["O", "8f", 0.0444, 0.1817, 0.095], ["O", "8f", 0.1784, 0.4083, 0.4239], ["O", "8f", 0.2311, 0.0904, 0.8933], ["O", "8f", 0.2287, 0.2613, 0.2649]], "relaxed_in": "r²SCAN", "starting_structure": "a calculated one from the Materials Project"}, "values": {"formation_energy_with_its_atom_put_in_its_element_eV": 4.86, "the_same_with_no_atom_moved_eV": 8.09, "element_as": "fcc Ir (space group Fm-3m)", "change_of_net_moment_muB": null}, "ground_state": {"method": "r²SCAN", "program": "dft", "energy_above_hull_meV_per_atom": 13, "magnetic_order": "antiferromagnetic"}, "notes_on_the_results": {"notes": ["Relaxing moves the nearest atoms: 6 O by 0.07 to 0.31 Å outwards. That counts only the distance from the site, and the whole move is up to 0.94 Å. The distances that shorten by 0.4 Å or more, to under 3.6 Å, are 1 Ba–O from 2.91 to 2.46 Å, 1 Ba–O from 3.09 to 2.54 Å, 2 Ba–O from 3.28 to 2.72 Å, 2 Ba–O from 3.16 to 2.70 Å, 1 Ba–O from 3.32 to 2.84 Å, 1 O–O from 2.70 to 1.46 Å and 1 more, which may include new bonds. Further out, 2 Ba move by 0.6 to 0.8 Å.", "It has a net moment of 0.35 μB. This cell's electrons don't divide between the spins in whole numbers, as a lone defect's would, so its moment is unsure. The crystal's gap in r²SCAN is 0.05 eV, and the vacancy leaves 0.3 electrons in the conduction band or near it, and 2.3 holes in the valence band or near it. Electrons or holes crowd the band of so small a cell, and an estimate of that, 0.05 eV, has been taken off the energy. Even so, the vacancy's energy can lie 0.5 eV from a lone one's.", "A learned potential (PET-OMat) gave DFT its first guess. It also pushed the atoms around this vacancy to look for other minima, and the lowest that it reached in that way led DFT to the form that counts. Such a search can miss a still lower one. Ten further starting structures for DFT had a new bond or two between the vacancy's anions, or one anion moved into the empty site. Those gave no clearly lower form. Also relaxed: the same site from a starting structure with an anion in the empty site, 0.09 eV higher (its largest move is O's 1.34 Å and its shortest new contact is O–O at 1.44 Å); the same site from a starting structure with bonded anions, 0.26 eV higher (its largest move is O's 0.93 Å and its shortest new contact is O–O at 1.47 Å); the same site from a starting structure with bonded anions, 0.27 eV higher (its largest move is O's 0.80 Å and its shortest new contact is O–O at 1.47 Å); the same site from its first guess, 0.91 eV higher; the same site from the undistorted crystal, 0.94 eV higher; the same site from a starting structure with an anion in the empty site, 1.41 eV higher; the same site from a starting structure with an anion in the empty site, 1.72 eV higher; the same site from a starting structure with bonded anions, 2.06 eV higher; the same site from a starting structure with an anion in the empty site, 2.19 eV higher; the same site from a starting structure with bonded anions, 2.44 eV higher; the same site from a starting structure with bonded anions, 3.32 eV higher.", "The remaining notes are on the crystal's structure and ground state.", "Without a U, the gap in r²SCAN of a compound with moments on an open d shell can be several times too narrow.", "By the formula's charges, its Ir has four 5d electrons, and in an octahedron spin–orbit coupling usually leaves such an ion with no moment (J = 0). So the real crystal may well have no moments on Ir, and no order of them. In our tests K₂OsBr₆ and Ba₂YIrO₆ kept their moments even with the coupling, though both are really non-magnetic (Warzanowski et al., doi:10.1103/PhysRevB.108.125120, 2023; and Hammerath et al., arXiv:1707.06027, 2017)."]}, "run_times": {"this_property": ["Choice of a supercell: 1 s on 16 vCPUs (AMD EPYC).", "The learned potential PET-OMat, relaxations of a supercell with a vacancy (119 atoms, 1 defect position): 5.2 min on 16 vCPUs (AMD EPYC).", "r²SCAN relaxation in a fixed cell, 14 runs (12 k-points, spin-polarised): from 7.0 min (120 atoms, 8 steps) to 23 min (119 atoms, 30 steps) on 16 vCPUs (AMD EPYC), summing to 3.0 h.", "r²SCAN single point, 3 runs (spin-polarised): from 25 s (60 atoms, 24 k-points) to 4.5 min (119 atoms, 12 k-points) on 16 vCPUs (AMD EPYC), summing to 6.8 min.", "r²SCAN single point, 2 runs (119 atoms, 81 k-points, spin-polarised): 12 to 16 min each on 32 vCPUs (AMD EPYC).", "Together these used 67 vCPU-hours.", "Its runs, timed or not, include those on the perfect crystal, but not any shared ones behind its element's energy."]}}